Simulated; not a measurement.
{"material": "amorphous SiO₂/largely crystalline HfO₂ with an oxide layer of 50% Pr and 50% Zr", "family": "dipole layers between amorphous silica and largely crystalline hafnia", "design": {"dopant": "Zr", "codopant": "Pr", "share": 50}, "added_cations_1e14_per_cm2": {"Pr": 3.63, "Zr": 3.63}, "method": "Learned potentials made this structure. NEP89 quenched the two films, and PET-MAD relaxed them, and then, with every mass set to 25 u, melted the middle of the stack at 5000 K, held it at 3200 K for 4.5 ps, cooled it to 1400 K in 9 ps and then to 100 K, and relaxed it. r²SCAN in our DFT code at 500 eV (PAW, Γ point, dipole correction) then relaxed it for up to 12 steps, towards 0.12 eV/Å. Atoms tagged 0 stayed where the potentials put them, and those tagged 2 moved as one body. The undoped stacks' and crystalline oxides' values were calculated beforehand in our DFT code, with the same PAW files. A threshold shift is the vacuum step of a blank, which is the same stack with a layer of HfO₂, less this stack's. The learned potential is poor for open 4f shells, so it melted La in place of Pr, and only the DFT relaxation tells the two apart. There Pr is trivalent, with its 4f electrons held in the core, so their levels are left out of the gap.", "check_against_measurements": "This method missed its check: for six elements, differences between mean shifts were 0.32 V off, where 0.25 was allowed and predicting no change gives 0.44. That supports a large change's direction, and not its size. The other quantities are unchecked. No measured shift was compared for Pr. No measured shift was compared for Zr.", "limits": "There is no silicon channel, gate metal or fixed charge, and the layer was put at the interface by hand. The potentials have no explicit long-range electrostatics. PET-MAD's energies favour large dipoles more than r²SCAN's do, so it probably exaggerates differences between layers. The slab's free faces can set its gap. The melt's height is fixed by an assumed volume for each oxide, which the added thickness mostly repeats.", "note": "This is one small glass. Its step scatters from glass to glass by 0.6 to 1.2 V, depending on the layer, so only the mean of many is a prediction. A state's shares are as our DFT code divides it among the atoms, and another division would give other shares.", "caution": "Some of these results are doubtful; see the notes after them.", "zero_of_the_shifts": "The blank only adds HfO₂ to HfO₂, which should shift nothing, yet its vacuum step lies 0.26 ± 0.05 V from that of the stack with no layer, for an unknown cause. So the zero of these shifts is unsure by about that much, and those from the blank were mostly more negative than the measured ones.", "threshold_shift_of_all_cells_V": {"mean": -0.477, "standard_error": 0.066, "cells": 127, "mean_from_the_stack_with_no_layer": -0.214}, "r2SCAN": {"vacuum_step_hafnia_less_silica_eV": -1.625, "slab_gap_eV": 4.265, "highest_filled_state_shares": {"O": 0.95, "Si": 0.01, "Hf": 0.03, "Pr": 0.01, "Zr": 0.01}, "lowest_empty_state_shares": {"O": 0.42, "Si": 0.01, "Hf": 0.06, "Pr": 0.45, "Zr": 0.07}, "threshold_shift_V": 0.007, "largest_force_left_eV_per_angstrom": 0.165, "dopants": {"Pr": {"effective_coordination_number": 5.24, "oxygen_bond_angstrom": 2.407, "share_of_its_oxygens_on_Si": 0.32, "share_of_its_oxygens_on_Hf": 0.42}, "Zr": {"effective_coordination_number": 4.77, "oxygen_bond_angstrom": 2.053, "share_of_its_oxygens_on_Si": 0.24, "share_of_its_oxygens_on_Hf": 0.41}}, "Si_O_Si_bridges": 43, "oxygens_on_one_Si": 11, "O_O_bonds": 0}, "structure_from_the_learned_potentials": {"cell_angstrom": [10.5, 10.5, 29.0], "elements": "O O O O Si O Si O O O O O Si O O Si Si Si O Si Si O O O Si O Si O O Si O O O Si O O O O O Si Si O O Si O O O O O Si Si O O O O O O Si Si O Si O O O Si Si O O Si O O Si O O Hf Hf O O O O O O O O O Hf Hf O Hf O Hf Hf Hf Hf O O Hf O Hf O O O O O O O O Hf Hf O Hf Hf Hf O O O Hf O O O O O O Hf O Hf O O O O O O Hf Hf O O O Hf O O O O Hf Hf O O O O O O Pr O O O O O Zr O Zr Pr Pr O O Zr Zr Pr", "tags": "1011000011011110101110010000111011011111000100010111010000001110010100101121121211222112121112222122121112122222112222212112111112122121111222121111111111111111111111", "positions_angstrom": [[4.318, 7.721, 10.294], [8.443, 6.073, 7.605], [6.543, 5.068, 11.896], [6.516, 6.045, 14.538], [9.724, 2.888, 8.086], [2.887, 0.908, 7.79], [4.263, 3.494, 6.758], [10.034, 6.24, 5.595], [0.744, 9.107, 9.947], [9.684, 0.266, 11.307], [4.219, 4.968, 6.091], [8.794, 6.3, 10.243], [3.587, 1.775, 9.0], [6.818, 7.745, 11.437], [3.048, 3.491, 12.492], [7.697, 0.242, 5.616], [8.911, 1.66, 10.927], [8.454, 5.959, 5.972], [7.245, 1.37, 10.987], [3.438, 3.688, 10.944], [7.235, 5.255, 13.34], [3.634, 6.554, 7.953], [2.22, 6.694, 5.789], [5.338, 9.93, 11.598], [1.938, 1.7, 6.704], [7.77, 4.581, 5.381], [6.352, 8.117, 5.875], [4.83, 7.526, 5.731], [7.534, 4.189, 9.528], [6.057, 0.385, 10.481], [5.56, 5.657, 9.466], [3.028, 2.708, 6.002], [8.912, 8.801, 8.759], [8.685, 5.269, 9.006], [8.655, 2.882, 6.899], [9.271, 1.944, 9.344], [7.712, 3.86, 13.979], [5.059, 3.433, 10.751], [1.165, 9.243, 12.552], [6.208, 4.522, 10.414], [7.491, 9.409, 8.259], [9.236, 10.458, 5.172], [0.541, 7.594, 7.69], [0.069, 9.437, 11.423], [6.641, 9.567, 5.143], [3.904, 3.24, 8.351], [10.012, 4.357, 8.721], [6.718, 9.759, 9.571], [6.643, 8.289, 7.458], [4.089, 6.317, 9.496], [8.322, 7.176, 11.522], [4.519, 7.8, 12.873], [7.672, 0.173, 7.25], [9.492, 8.238, 11.761], [0.144, 10.117, 7.457], [0.609, 8.67, 5.288], [5.844, 3.1, 6.587], [0.024, 8.908, 8.538], [0.727, 7.261, 6.089], [7.322, 1.73, 5.064], [3.946, 5.478, 18.706], [2.715, 2.364, 10.254], [3.147, 5.231, 10.366], [1.306, 0.767, 5.532], [0.179, 10.134, 5.827], [5.257, 8.279, 11.53], [0.671, 2.4, 7.505], [8.497, 6.295, 12.941], [3.73, 6.478, 6.356], [7.495, 7.1, 5.329], [4.895, 1.027, 9.551], [7.357, 3.101, 5.97], [7.556, 3.734, 18.104], [2.329, 8.997, 20.147], [7.434, 7.229, 23.508], [1.063, 3.73, 19.729], [10.413, 5.522, 20.214], [8.582, 1.98, 23.936], [3.907, 0.216, 14.104], [8.908, 3.731, 22.123], [6.256, 1.372, 15.782], [10.289, 8.967, 20.247], [3.332, 5.476, 23.934], [0.935, 3.727, 21.93], [0.896, 8.979, 23.889], [1.15, 0.209, 19.811], [6.501, 10.16, 16.535], [8.584, 8.978, 23.936], [6.389, 3.744, 19.822], [6.183, 3.732, 21.924], [3.738, 9.021, 18.523], [9.019, 2.043, 18.272], [1.152, 7.306, 19.7], [7.435, 3.73, 23.51], [3.338, 8.983, 23.933], [6.142, 8.981, 23.878], [4.774, 8.982, 22.403], [2.546, 0.254, 18.213], [10.026, 8.98, 22.414], [3.337, 1.98, 23.932], [1.047, 4.943, 14.867], [3.654, 3.73, 22.115], [2.447, 8.155, 14.935], [10.086, 7.746, 14.831], [4.064, 3.335, 15.281], [3.658, 7.23, 22.123], [7.526, 5.479, 19.974], [4.774, 1.982, 22.403], [7.438, 0.228, 23.51], [0.893, 1.981, 23.891], [10.025, 1.981, 22.415], [2.187, 3.728, 23.513], [6.445, 0.325, 19.875], [7.516, 9.045, 20.159], [8.907, 7.233, 22.118], [6.137, 5.481, 23.88], [2.187, 7.23, 23.514], [6.184, 7.228, 21.922], [0.936, 7.233, 21.929], [5.123, 0.394, 18.313], [3.657, 0.232, 22.116], [2.352, 1.985, 20.165], [1.641, 2.216, 14.941], [2.192, 0.229, 23.515], [7.527, 7.359, 18.281], [6.282, 7.238, 19.839], [4.759, 3.881, 18.439], [10.329, 1.992, 20.118], [5.044, 2.01, 20.284], [0.89, 5.484, 23.882], [3.382, 5.472, 17.117], [8.58, 5.482, 23.933], [4.771, 5.479, 22.405], [3.666, 1.947, 18.706], [6.141, 1.983, 23.877], [5.028, 9.019, 20.194], [2.067, 7.983, 17.912], [8.87, 5.563, 18.406], [4.975, 5.425, 20.257], [8.91, 0.23, 22.124], [0.936, 0.229, 21.934], [6.185, 0.229, 21.923], [8.851, 8.969, 18.667], [10.021, 5.483, 22.409], [9.006, 2.259, 16.289], [10.124, 7.296, 18.273], [4.636, 9.14, 16.632], [8.531, 9.037, 16.55], [10.12, 3.867, 18.302], [4.631, 7.037, 18.576], [9.937, 3.084, 14.294], [9.384, 2.708, 12.032], [8.477, 5.75, 16.415], [2.449, 5.475, 19.514], [7.695, 0.227, 18.191], [7.588, 2.032, 19.931], [8.13, 7.4, 15.334], [10.282, 0.113, 18.235], [3.284, 2.08, 13.961], [0.786, 9.079, 16.349], [1.186, 7.05, 13.424], [6.508, 8.836, 14.933], [2.143, 3.141, 17.915], [2.361, 4.138, 16.123], [4.33, 8.868, 14.588], [6.536, 3.629, 15.994]]}, "structure_after_r2SCAN": {"cell_angstrom": [10.5, 10.5, 29.0], "elements": "O O O O Si O Si O O O O O Si O O Si Si Si O Si Si O O O Si O Si O O Si O O O Si O O O O O Si Si O O Si O O O O O Si Si O O O O O O Si Si O Si O O O Si Si O O Si O O Si O O Hf Hf O O O O O O O O O Hf Hf O Hf O Hf Hf Hf Hf O O Hf O Hf O O O O O O O O Hf Hf O Hf Hf Hf O O O Hf O O O O O O Hf O Hf O O O O O O Hf Hf O O O Hf O O O O Hf Hf O O O O O O Pr O O O O O Zr O Zr Pr Pr O O Zr Zr Pr", "tags": "1011000011011110101110010000111011011111000100010111010000001110010100101121121211222112121112222122121112122222112222212112111112122121111222121111111111111111111111", "positions_angstrom": [[4.311, 7.704, 10.314], [8.443, 6.073, 7.605], [6.454, 5.213, 11.823], [6.431, 6.378, 14.318], [9.724, 2.888, 8.086], [2.887, 0.908, 7.79], [4.263, 3.494, 6.758], [10.034, 6.24, 5.595], [0.742, 9.165, 9.939], [9.585, 0.32, 11.242], [4.219, 4.968, 6.091], [8.744, 6.406, 10.122], [3.575, 1.785, 9.005], [6.752, 7.831, 11.48], [3.278, 3.492, 12.566], [7.697, 0.242, 5.616], [8.832, 1.717, 10.904], [8.454, 5.959, 5.972], [7.186, 1.424, 10.972], [3.535, 3.673, 10.986], [7.209, 5.502, 13.218], [3.634, 6.554, 7.953], [2.22, 6.694, 5.789], [5.285, 9.989, 11.567], [1.938, 1.7, 6.704], [7.77, 4.581, 5.381], [6.352, 8.117, 5.875], [4.83, 7.526, 5.731], [7.568, 4.198, 9.546], [6.032, 0.41, 10.454], [5.583, 5.661, 9.37], [3.028, 2.708, 6.002], [8.914, 8.803, 8.752], [8.688, 5.274, 8.986], [8.655, 2.882, 6.899], [9.233, 1.974, 9.335], [7.632, 4.131, 13.927], [5.136, 3.414, 10.698], [0.99, 9.37, 12.591], [6.215, 4.562, 10.366], [7.491, 9.409, 8.259], [9.236, 10.458, 5.172], [0.541, 7.594, 7.69], [0.014, 9.543, 11.369], [6.641, 9.567, 5.143], [3.904, 3.24, 8.351], [10.012, 4.357, 8.721], [6.747, 9.783, 9.58], [6.643, 8.289, 7.458], [4.108, 6.31, 9.492], [8.253, 7.271, 11.384], [4.364, 7.978, 12.906], [7.672, 0.173, 7.25], [9.435, 8.318, 11.656], [0.144, 10.117, 7.457], [0.609, 8.67, 5.288], [5.844, 3.1, 6.587], [0.024, 8.908, 8.538], [0.727, 7.261, 6.089], [7.322, 1.73, 5.064], [3.325, 6.089, 18.585], [2.758, 2.381, 10.293], [3.22, 5.196, 10.374], [1.306, 0.767, 5.532], [0.179, 10.134, 5.827], [5.167, 8.347, 11.567], [0.671, 2.4, 7.505], [8.549, 6.311, 12.706], [3.73, 6.478, 6.356], [7.495, 7.1, 5.329], [4.893, 1.02, 9.488], [7.357, 3.101, 5.97], [6.961, 4.229, 18.058], [1.721, 9.595, 20.048], [6.83, 7.853, 23.362], [0.511, 4.324, 19.598], [9.808, 6.128, 20.077], [7.978, 2.604, 23.79], [3.39, 0.351, 13.917], [8.304, 4.355, 21.977], [5.386, 1.802, 15.338], [9.675, 9.573, 20.091], [2.727, 6.1, 23.788], [0.33, 4.351, 21.784], [0.291, 9.603, 23.743], [0.549, 0.81, 19.684], [5.79, 10.725, 16.362], [7.979, 9.602, 23.79], [5.751, 4.334, 19.697], [5.578, 4.356, 21.778], [3.102, 9.623, 18.401], [8.419, 2.579, 18.228], [0.525, 7.92, 19.586], [6.83, 4.354, 23.364], [2.733, 9.607, 23.786], [5.537, 9.605, 23.731], [4.169, 9.606, 22.257], [1.942, 0.856, 18.126], [9.421, 9.604, 22.268], [2.732, 2.604, 23.786], [0.588, 5.128, 14.662], [3.049, 4.354, 21.969], [1.847, 8.319, 14.927], [9.36, 8.039, 14.899], [3.88, 3.976, 15.396], [3.054, 7.854, 21.977], [6.898, 6.133, 19.797], [4.169, 2.606, 22.257], [6.833, 0.852, 23.363], [0.288, 2.605, 23.745], [9.421, 2.605, 22.269], [1.583, 4.352, 23.367], [5.818, 0.92, 19.715], [6.912, 9.614, 19.951], [8.302, 7.857, 21.972], [5.533, 6.104, 23.734], [1.583, 7.854, 23.368], [5.58, 7.852, 21.776], [0.332, 7.856, 21.783], [4.528, 1.05, 18.106], [3.053, 0.856, 21.97], [1.753, 2.61, 20.046], [1.631, 2.579, 15.004], [1.587, 0.853, 23.369], [6.844, 8.024, 17.918], [5.69, 7.861, 19.649], [4.12, 4.497, 18.38], [9.732, 2.578, 20.009], [4.442, 2.602, 20.138], [0.285, 6.108, 23.735], [2.756, 6.081, 17.016], [7.975, 6.106, 23.787], [4.166, 6.103, 22.259], [3.058, 2.55, 18.572], [5.537, 2.606, 23.73], [4.423, 9.664, 20.033], [1.443, 8.554, 17.838], [8.339, 6.061, 18.368], [4.382, 6.066, 20.129], [8.306, 0.854, 21.978], [0.331, 0.853, 21.788], [5.58, 0.853, 21.777], [8.263, 9.612, 18.467], [9.417, 6.107, 22.263], [8.4, 2.727, 16.225], [9.472, 7.878, 18.127], [3.94, 9.737, 16.512], [8.047, 9.736, 16.379], [9.533, 4.403, 18.22], [4.017, 7.65, 18.452], [9.754, 3.189, 14.259], [9.294, 2.75, 12.032], [7.883, 6.075, 16.447], [1.844, 6.081, 19.422], [7.031, 0.838, 18.009], [6.986, 2.584, 19.869], [7.451, 7.871, 15.625], [9.67, 0.72, 18.126], [3.424, 2.317, 14.208], [0.188, 9.44, 16.171], [0.388, 7.211, 13.465], [5.856, 9.129, 15.07], [1.578, 3.746, 17.782], [2.044, 4.59, 15.959], [3.693, 9.044, 14.501], [6.311, 4.148, 15.823]]}, "notes_on_the_results": {"known_limit": "Where our DFT code holds a lanthanide's 4f shell in the core, it uses pslibrary's PAW files with an added f projector. That projector was set by agreement with VASP, so a repeat in VASP isn't wholly independent. "}, "run_times": ["melt and quench of 2 cells with the learned potential PET-MAD, 64 runs (166 atoms): 2,256 to 5,454 s each on 4 vCPUs (AMD EPYC, Intel Xeon).", "r²SCAN relaxation in our DFT code, 128 runs (166 atoms): 138 to 1,035 s each on 16 vCPUs (AMD EPYC, Intel Xeon).", "HSE06 single point in our DFT code, 4 runs (166 atoms): 427 to 1,024 s each on 16 vCPUs (AMD EPYC, Intel Xeon)."]}